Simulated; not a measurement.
{"subject": "Diffusion of Bi along the coincidence interface of Mo(001) with TiN(001)", "series": ["Solutes and the host's own atoms diffusing along the coincidence interface of Mo(001) with TiN(001), in which the moving element changes", "Diffusion of Bi along interfaces of Mo (bcc), in which the liner or cap changes"], "method": "Plane-wave PAW r²SCAN, at a cutoff of 510 eV, with no spin–orbit coupling, zero-point energy, tunnelling or entropy. The periodic cell has 146 sites and one defect, 8.9 Å from its images. Its size is fixed, as are the atoms at its second interface, 15.0 Å away through the Mo and 8.6 Å on the other side. The perfect crystal's cell has 128 sites, and meshes that are about as dense. A learned potential proposed the defect's forms and the hops between them, some of several atoms at once, from 4.5 Å into the Mo, where heights are negative, to 1.0 Å beyond the interface. The guest wasn't tried on the sites of the TiN or inside that, where it may lie lower. An optimiser of ours then relaxed on r²SCAN's forces the forms that might be lowest, and the forms and saddles of the lowest routes, aiming at 0.03 eV/Å, on 5 k-points and with a Gaussian smearing of 0.25 eV. Those runs had no spin. It passed by those of the host's hops that the potential, corrected by the case's DFT results, put about 0.3 eV or more under their route's top. Hops in which atoms pass from site to site in a ring round the cell were left out. Each relaxed hop was traced from end to end, in steps that move no atom by more than about 1 Å, so a short one may have no points but its ends and its top. No frequencies were calculated. Each energy is a single point on 33 k-points, with a search for lower electronic states, extrapolated from a smearing of 0.15 eV. There the program solves a few k-points and interpolates to the rest, and the search's trials take a coarser mesh. The other methods are such single points on r²SCAN's deciding structures, on 33 k-points, scaled to their own volume of Mo: PBEsol (480 eV, lengths × 0.9932) and RPBE (480 eV, lengths × 1.008). Lengths, charges and moments are r²SCAN's. A route is a chain of hops that carries Bi on without end, at least partly along the named direction, and its migration barrier is its highest point over that defect's lowest form. A guest and its vacancy or extra atom travel together, within about half the cell's width, so routes on which they part are left out. Each activation energy counts from the lowest state in its own cell, so where the interface binds the mover it can have a higher one than the crystal and still carry more. An activation energy adds the cost of forming that defect from the lowest state of Bi in the same cell, with the host's atoms taken from or given to the perfect crystal.", "known_errors": "In random cases without a gap, a second search, twice as hard and on another potential, changed the easiest direction's value by 0.03 eV on average (2% of the mean value), and by over 0.1 eV in 4 of 32, and the other direction's by 0.02 eV on average (1% of the mean value), and by over 0.1 eV in 3 of 32. In tests, mostly of metals' grain boundaries, a new search in a cell of about twice the area changed the easiest direction's value by 0.15 eV on average (8% of the mean value), and by over 0.1 eV in 7 of 12, and the other direction's by 0.13 eV on average (6% of the mean value), and by over 0.1 eV in 3 of 11. One ordered boundary or interface at 0 K isn't a real one, which is more disordered and has many routes.", "lab_check": "This sort missed its lab check, of activation energies along wires' interfaces. Differences between liners or caps were off by 0.39 eV, or 128% of their measured size. Real liners and caps are often amorphous, and ours are crystals.", "clean_interface": {"method": "r²SCAN", "surface_cells_of_wire_and_partner": [8, 9], "angle_between_their_shortest_lattice_vectors_deg": 45.0, "wire_strain_percent": 0, "partner_principal_strains_percent": [-0.7, -0.7], "wire_thickness_A": 15.0, "partner_thickness_A": 8.7, "wire_atoms_in_a_full_layer": 8, "wire_atoms_added_at_the_interface": 2, "wires_outer_layers": [{"atoms": 10, "spacing_from_the_partners_first_layer_A": 2.23}], "pairs_across_the_interface": {"Mo-N": {"shortest_A": 2.03, "within_2.7_A": {"pairs_per_nm2": 11.3, "mean_A": 2.19}}, "Mo-Ti": {"shortest_A": 2.56, "within_3.77_A": {"pairs_per_nm2": 46.6, "mean_A": 3.04}}}, "work_of_separation_J_m2": 2.38, "parted_face": "The faces keep the interface's own arrangement or number of atoms, so they aren't both perfect.", "work_of_adhesion_against_a_perfect_face_J_m2": 2.26, "work_of_parting_one_layer_within_the_wire_J_m2": 4.89, "found_by": "learned potentials' searches over translations and the number of the wire's atoms, with the lowest forms relaxed in r²SCAN. The orientation and termination were chosen, and the interface was kept sharp."}, "in_the_perfect_crystal": [{"defect": "Bi on a site", "searched": {"PET-MAD": {"starts": 5, "forms": 1}, "r²SCAN": {"forms": 1}}, "forms": [{"form": "A", "Bi": {"neighbours_A": {"Mo": [2.82, 2.82, 2.82, 2.82, 2.82, 2.82, 2.82, 2.82, 3.16, 3.16, 3.16, 3.17, 3.17, 3.17]}, "next_atom_beyond_those_A": 4.48, "Voronoi_volume_A3": 16.9, "from_the_nearest_Mo_site_A": 0.0, "Bader_charge_e": -0.39}, "over_the_lowest_form_eV": {"r²SCAN": 0.0}}], "lowest_form_over_the_lowest_state_of_Bi_here_eV": {"r²SCAN": 0.0, "PBEsol": 0.0, "RPBE": 0.0}}, {"defect": "Bi in place of Mo, with one Mo vacancy", "searched": {"PET-MAD": {"starts": 25, "forms": 6, "paths": 16}, "r²SCAN": {"forms": 2, "paths": 2}}, "forms": [{"form": "A", "Bi": {"neighbours_A": {"Mo": [2.76, 2.76, 2.76, 2.93, 2.93, 2.93, 2.99, 2.99, 2.99, 3.11, 3.38, 3.38, 3.38]}, "next_atom_beyond_those_A": 4.14, "Voronoi_volume_A3": 19.3, "from_the_nearest_Mo_site_A": 0.38, "Bader_charge_e": -0.33}, "emptiest_Mo_site_before_it_was_emptied": {"neighbours_A": {"Mo": [2.73, 2.73, 2.73, 2.73, 2.73, 2.73, 2.73, 2.73, 3.15, 3.15, 3.15, 3.15, 3.15, 3.15]}, "next_atom_beyond_those_A": 4.46, "Voronoi_volume_A3": 15.6}, "nearest_atom_to_that_site_now_A": 2.35, "Bi_to_that_A": 2.35, "over_the_lowest_form_eV": {"r²SCAN": 0.0}}, {"form": "B", "Bi": {"neighbours_A": {"Mo": [2.82, 2.82, 2.82, 2.82, 2.82, 2.83, 2.84, 2.84, 3.14, 3.14, 3.15, 3.15, 3.19, 3.19]}, "next_atom_beyond_those_A": 4.46, "Voronoi_volume_A3": 16.9, "from_the_nearest_Mo_site_A": 0.03, "Bader_charge_e": -0.38}, "emptiest_Mo_site_before_it_was_emptied": {"neighbours_A": {"Mo": [2.73, 2.73, 2.73, 2.73, 2.73, 2.73, 2.73, 2.73, 3.15, 3.15, 3.15, 3.15, 3.15, 3.15]}, "next_atom_beyond_those_A": 4.46, "Voronoi_volume_A3": 15.6}, "nearest_atom_to_that_site_now_A": 2.67, "Bi_to_that_A": 4.42, "over_the_lowest_form_eV": {"r²SCAN": 1.03}}], "lowest_form_over_the_lowest_state_of_Bi_here_eV": {"r²SCAN": 1.96, "PBEsol": 1.92, "RPBE": 1.72}, "main_hops": [{"hop": 1, "between_forms": ["A", "A"], "atoms_that_move_A": [["Bi", 1.96]], "Bi_at_the_top": {"neighbours_A": {"Mo": [2.75, 2.75, 2.75, 2.75, 2.75, 2.75]}, "next_atom_beyond_those_A": 3.43, "Voronoi_volume_A3": 20.7, "Bader_charge_e": -0.2}, "top_over_its_two_ends_eV": {"r²SCAN": [0.41, 0.41]}, "top_over_the_lowest_form_eV": {"r²SCAN": 0.41}}, {"hop": 2, "between_forms": ["A", "B"], "atoms_that_move_A": [["Mo", 2.67]], "Mo_at_the_top": {"neighbours_A": {"Mo": [2.6, 2.7, 2.7, 2.7, 2.7, 2.84, 3.14, 3.14], "Bi": [3.06]}, "next_atom_beyond_those_A": 3.6, "Voronoi_volume_A3": 19.2, "Bader_charge_e": 0.1}, "top_over_its_two_ends_eV": {"r²SCAN": [2.01, 0.97]}, "top_over_the_lowest_form_eV": {"r²SCAN": 2.01}}], "lowest_route_in_any_direction": {"hops_in_a_repeat": 7, "repeat_A": 2.74, "highest_hop": 2, "migration_barrier_eV": {"r²SCAN": 2.01, "PBEsol": 1.89, "RPBE": 1.82}}}, {"defect": "Bi as an interstitial, or on a site beside an interstitial Mo atom", "not_calculated": "The learned potential put this defect's forms, and any routes that it found, over 1 eV above another's."}], "at_the_interface": [{"defect": "Bi on a site", "searched": {"PET-MAD": {"starts": 29, "forms": 13}, "r²SCAN": {"forms": 1}}, "forms": [{"form": "A", "Bi": {"height_A": -1.44, "neighbours_A": {"Ti": [2.77], "Mo": [2.85, 2.86, 2.86, 2.87, 3.06, 3.06, 3.06, 3.06, 3.12], "N": [3.33, 3.33, 3.33, 3.34]}, "next_atom_beyond_those_A": 3.87, "Voronoi_volume_A3": 19.8, "from_the_nearest_Mo_site_A": 0.38, "Bader_charge_e": -0.45}, "over_the_lowest_form_eV": {"r²SCAN": 0.0}}], "lowest_form_over_the_lowest_state_of_Bi_here_eV": {"r²SCAN": 0.0, "PBEsol": 0.0, "RPBE": 0.0}}, {"defect": "Bi in place of Mo, with one Mo vacancy", "searched": {"PET-MAD": {"starts": 197, "forms": 187, "paths": 430}, "r²SCAN": {"forms": 18, "paths": 6, "further_tops_looked_at": 19}}, "forms": [{"form": "A", "Bi": {"height_A": -1.3, "neighbours_A": {"Mo": [2.82, 2.82, 2.88, 2.88, 3.11, 3.12, 3.12, 3.12, 3.23], "Ti": [2.9, 2.9], "N": [2.98, 2.98]}, "next_atom_beyond_those_A": 3.99, "Voronoi_volume_A3": 18.7, "from_the_nearest_Mo_site_A": 1.38, "Bader_charge_e": -0.48}, "emptiest_Mo_site_before_it_was_emptied": {"height_A": -0.82, "neighbours_A": {"N": [2.04]}, "next_atom_beyond_those_A": 2.52, "Voronoi_volume_A3": 15.1}, "nearest_atom_to_that_site_now_A": 1.39, "Bi_to_that_A": 1.39, "over_the_lowest_form_eV": {"r²SCAN": 0.0}}, {"form": "B", "Bi": {"height_A": -1.31, "neighbours_A": {"Mo": [2.82, 2.82, 2.88, 2.88, 3.11, 3.11, 3.12, 3.12, 3.22], "Ti": [2.9, 2.9], "N": [2.97, 2.97]}, "next_atom_beyond_those_A": 4.0, "Voronoi_volume_A3": 18.7, "from_the_nearest_Mo_site_A": 1.39, "Bader_charge_e": -0.47}, "emptiest_Mo_site_before_it_was_emptied": {"height_A": -0.82, "neighbours_A": {"N": [2.03]}, "next_atom_beyond_those_A": 2.51, "Voronoi_volume_A3": 15.1}, "nearest_atom_to_that_site_now_A": 1.39, "Bi_to_that_A": 1.39, "over_the_lowest_form_eV": {"r²SCAN": 0.04}}, {"form": "C", "Bi": {"height_A": -1.36, "neighbours_A": {"Mo": [2.78, 2.78, 2.88, 2.9, 2.99, 3.16, 3.2, 3.21, 3.22], "Ti": [2.81, 3.27], "N": [2.85, 3.29]}, "next_atom_beyond_those_A": 3.62, "Voronoi_volume_A3": 19.1, "from_the_nearest_Mo_site_A": 0.52, "Bader_charge_e": -0.37}, "emptiest_Mo_site_before_it_was_emptied": {"height_A": -0.82, "neighbours_A": {"N": [2.04]}, "next_atom_beyond_those_A": 2.52, "Voronoi_volume_A3": 15.1}, "nearest_atom_to_that_site_now_A": 1.76, "Bi_to_that_A": 2.21, "host_atoms_well_off_their_sites": 1, "over_the_lowest_form_eV": {"r²SCAN": 0.65}}, {"form": "D", "Bi": {"height_A": -1.44, "neighbours_A": {"Mo": [2.67, 2.69, 2.77, 2.78, 2.94, 3.06, 3.15], "N": [2.8], "Ti": [2.89, 3.32]}, "next_atom_beyond_those_A": 3.48, "Voronoi_volume_A3": 19.6, "from_the_nearest_Mo_site_A": 0.96, "Bader_charge_e": -0.38}, "emptiest_Mo_site_before_it_was_emptied": {"height_A": -1.19, "neighbours_A": {"N": [2.3], "Mo": [2.6, 2.61, 2.67, 2.67, 2.86], "Ti": [2.78]}, "next_atom_beyond_those_A": 3.15, "Voronoi_volume_A3": 16.3}, "nearest_atom_to_that_site_now_A": 1.6, "Bi_to_that_A": 3.11, "host_atoms_well_off_their_sites": 1, "over_the_lowest_form_eV": {"r²SCAN": 1.98}}], "lowest_form_over_the_lowest_state_of_Bi_here_eV": {"r²SCAN": 0.32, "PBEsol": 0.1, "RPBE": 0.2}, "main_hops": [{"hop": 1, "between_forms": ["D", "C"], "atoms_that_move_A": [["Bi", 2.72], ["Mo", 1.69], ["Mo", 1.31]], "Bi_at_the_top": {"height_A": -1.25, "neighbours_A": {"Mo": [2.59, 2.68, 2.86, 2.87, 3.13], "N": [2.61], "Ti": [2.98, 3.05]}, "next_atom_beyond_those_A": 3.45, "Voronoi_volume_A3": 20.7, "Bader_charge_e": -0.31}, "top_over_its_two_ends_eV": {"r²SCAN": [0.49, 1.83]}, "top_over_the_lowest_form_eV": {"r²SCAN": 2.48}}], "lowest_route_along_[010]": {"hops_in_a_repeat": 18, "repeat_A": {"[010]": 6.3, "[-100]": 6.3}, "highest_hop": 1, "migration_barrier_eV": {"r²SCAN": 2.48, "PBEsol": 2.43, "RPBE": 2.26}}, "lowest_route_along_[-100]": {"hops_in_a_repeat": 18, "repeat_A": {"[010]": 6.3, "[-100]": 6.3}, "highest_hop": 1, "migration_barrier_eV": {"r²SCAN": 2.48, "PBEsol": 2.43, "RPBE": 2.26}}}, {"defect": "Bi as an interstitial, or on a site beside an interstitial Mo atom", "not_calculated": "The learned potential put this defect's forms, and any routes that it found, over 1 eV above another's."}], "result": {"in the perfect crystal": {"carried_in_r²SCAN_by": "Bi in place of Mo, with one Mo vacancy", "activation_energy_eV": {"r²SCAN": 3.96, "PBEsol": 3.81, "RPBE": 3.54}}, "along [010]": {"carried_in_r²SCAN_by": "Bi in place of Mo, with one Mo vacancy", "activation_energy_eV": {"r²SCAN": 2.8, "PBEsol": 2.53, "RPBE": 2.45}}, "along [-100]": {"carried_in_r²SCAN_by": "Bi in place of Mo, with one Mo vacancy", "activation_energy_eV": {"r²SCAN": 2.8, "PBEsol": 2.53, "RPBE": 2.45}}, "segregation_energy_eV_negative_if_bound": {"r²SCAN": -2.11, "PBEsol": -1.73, "RPBE": -1.99}, "easiest_top_over_the_lowest_state_in_the_perfect_crystal_eV": {"r²SCAN": 0.69, "PBEsol": 0.79, "RPBE": 0.46}, "easiest_direction_less_the_perfect_crystal_eV": {"r²SCAN": -1.17, "PBEsol": -1.29, "RPBE": -1.09}, "agreement": "The methods agree on the sign. In r²SCAN, PBEsol and RPBE the activation energy is lower along the interface. They span 0.20 eV, or 16% of the largest.", "with_the_segregation_energy_counted": {"about": "That difference plus the segregation energy is the change in the activation energy of the flux of Bi, while it's dilute and in equilibrium with the perfect crystal. A strongly bound one soon fills its sites, and then gains less.", "easiest_direction_less_the_perfect_crystal_eV": {"r²SCAN": -3.28, "PBEsol": -3.02, "RPBE": -3.08}, "agreement": "The methods agree on the sign. In r²SCAN, PBEsol and RPBE that flux has a lower activation energy along the interface. They span 0.26 eV, or 8% of the largest."}, "log10_rates": {"about": "The common logarithm of (kT/h) exp(−E/kT), per second, with that activation energy as E. The prefactor is assumed, and entropies and correlation are left out, so it may be off by a few powers of ten.", "at_100_C": {"easiest direction": {"r²SCAN": -24.9, "PBEsol": -21.3, "RPBE": -20.2, "spread": 4.7}, "perfect crystal": {"r²SCAN": -40.6, "PBEsol": -38.6, "RPBE": -34.9, "spread": 5.7}}, "at_400_C": {"easiest direction": {"r²SCAN": -7.8, "PBEsol": -5.8, "RPBE": -5.2, "spread": 2.6}, "perfect crystal": {"r²SCAN": -16.5, "PBEsol": -15.4, "RPBE": -13.4, "spread": 3.1}}}}, "structures": {"of": "Bi in place of Mo, with one Mo vacancy, at the interface, relaxed in r²SCAN", "cell_A": [[6.3013, 6.3013, 0.0], [-6.3013, 6.3013, 0.0], [-0.3913, -0.3913, 23.6406]], "interface_at_z_A": 11.82, "symbols": "Ti N Ti N Ti N Ti N Ti N Ti N Ti N Ti N Ti N Mo Mo Mo Mo Mo Mo Mo Mo Ti N Ti N Ti N Ti N Ti N Ti N Ti N Ti N Ti N Ti N Ti N Ti N Ti N Ti N Ti N Ti N Ti N Ti N Ti N Ti N Ti N Ti N Ti N Ti N Ti N Ti N Ti N Mo Mo Mo Mo Mo Mo Mo Mo Mo Mo Mo Mo Mo Mo Mo Mo Mo Mo Mo Mo Mo Mo Mo Mo Mo Mo Mo Mo Mo Mo Mo Mo Mo Mo Mo Mo Mo Mo Mo Mo Mo Mo Mo Mo Mo Mo Mo Mo Mo Mo Mo Mo Mo Mo Mo Mo Mo Mo Mo Mo Mo Mo Mo Mo Bi", "lowest_form_A": [[6.43, -4.07, 19.22], [6.33, -6.25, 19.46], [2.11, 0.07, 19.35], [2.19, -2.01, 19.34], [4.27, -2.09, 19.35], [4.25, -4.17, 19.46], [10.57, 0.07, 19.35], [10.54, -2.02, 19.36], [6.41, 4.2, 19.25], [6.34, 2.15, 19.35], [8.4, 2.21, 19.25], [8.48, 0.04, 19.36], [8.42, -2.08, 19.26], [2.19, 2.15, 19.35], [4.27, 2.18, 19.27], [4.27, 0.07, 19.15], [6.38, 0.07, 19.27], [6.35, -2.0, 19.35], [5.86, 5.15, 21.56], [5.78, -4.72, 21.58], [9.35, 1.66, 21.56], [2.71, -1.48, 21.5], [2.71, 1.81, 21.5], [9.28, -1.22, 21.51], [6.01, -1.49, 21.5], [6.02, 1.83, 21.51], [6.36, 2.16, 12.75], [6.39, 0.02, 12.79], [8.47, 0.05, 13.02], [8.44, -2.05, 13.09], [4.24, 4.27, 13.02], [4.22, 2.19, 12.79], [4.34, 0.14, 12.93], [4.26, -2.05, 13.01], [6.41, -2.08, 12.98], [6.36, -4.14, 12.87], [8.42, -4.09, 12.99], [2.15, 0.06, 13.01], [2.08, -2.12, 12.94], [8.49, 2.12, 12.81], [4.29, -4.19, 12.98], [10.58, 0.08, 13.09], [6.31, -6.21, 12.98], [6.32, 4.3, 12.81], [6.36, 0.07, 15.02], [6.35, -2.03, 15.07], [8.45, -2.05, 15.12], [2.16, 2.15, 15.07], [4.27, 2.16, 15.02], [4.26, 0.06, 15.01], [4.25, -2.04, 15.02], [4.25, -4.14, 15.08], [6.36, -4.14, 15.12], [0.06, 0.05, 15.08], [2.16, 0.05, 15.02], [2.15, -2.04, 15.04], [8.44, 2.16, 15.05], [8.46, 0.06, 15.08], [10.56, 0.06, 15.12], [10.56, -2.04, 15.08], [6.36, 4.25, 15.05], [6.36, 2.16, 14.99], [6.33, -2.02, 17.2], [6.36, -4.14, 17.19], [2.18, 2.13, 17.19], [2.15, 0.06, 17.2], [4.25, 0.05, 17.19], [4.25, -2.05, 17.2], [4.25, -4.15, 17.24], [10.56, 0.07, 17.25], [6.35, -6.24, 17.24], [6.36, 4.26, 17.18], [2.18, -2.02, 17.18], [8.46, 2.16, 17.18], [8.48, 0.07, 17.2], [8.46, -2.04, 17.21], [10.57, -2.02, 17.2], [4.26, 2.17, 17.17], [6.35, 2.15, 17.18], [6.36, 0.06, 17.17], [1.26, 0.2, 23.03], [7.54, -2.96, 23.0], [4.39, -2.93, 23.03], [4.39, 0.19, 22.95], [4.39, 3.33, 22.99], [10.68, 0.19, 23.18], [7.52, 0.2, 22.99], [7.53, 3.34, 23.01], [3.22, 2.16, 0.98], [9.49, -1.0, 0.98], [6.36, -0.98, 0.97], [6.35, 2.15, 0.97], [6.37, 5.3, 1.0], [6.37, -4.13, 1.0], [9.49, 2.17, 1.0], [3.22, -0.98, 0.98], [4.78, 3.73, 2.52], [11.08, 0.58, 2.59], [7.92, 0.58, 2.52], [7.93, 3.74, 2.55], [1.64, 0.58, 2.53], [7.93, -2.56, 2.54], [4.78, -2.56, 2.53], [4.78, 0.58, 2.52], [9.51, 2.16, 4.14], [3.21, -0.99, 4.14], [6.36, 5.31, 4.14], [6.36, -4.14, 4.14], [6.36, -0.98, 4.13], [6.36, 2.16, 4.13], [3.21, 2.16, 4.13], [9.51, -0.99, 4.14], [4.78, -2.55, 5.68], [4.78, 0.58, 5.72], [1.64, 0.58, 5.68], [7.94, -2.56, 5.69], [7.94, 0.58, 5.67], [7.94, 3.74, 5.73], [4.78, 3.74, 5.67], [11.09, 0.59, 5.71], [6.37, -0.98, 7.28], [6.36, 2.16, 7.24], [3.22, 2.17, 7.28], [9.51, -0.99, 7.29], [9.5, 2.16, 7.28], [3.21, -0.98, 7.33], [6.35, 5.31, 7.28], [6.36, -4.14, 7.23], [7.91, 0.62, 8.74], [8.02, 3.83, 8.99], [4.81, 3.71, 8.74], [11.13, 0.63, 8.87], [4.91, -2.68, 8.74], [4.7, 0.5, 9.0], [1.52, 0.71, 8.74], [7.9, -2.6, 8.87], [9.28, 2.12, 10.53], [2.27, -0.06, 11.01], [6.32, 5.08, 10.53], [6.36, -4.13, 10.57], [6.4, -0.75, 10.54], [6.37, 2.17, 10.1], [3.45, 2.2, 10.54], [4.14, -1.93, 11.01], [9.51, -0.99, 10.52]], "top_of_the_easiest_route_A": [[6.43, -4.07, 19.22], [6.33, -6.25, 19.46], [2.11, 0.07, 19.35], [2.19, -2.01, 19.34], [4.27, -2.09, 19.35], [4.25, -4.17, 19.46], [10.57, 0.07, 19.35], [10.54, -2.02, 19.36], [6.41, 4.2, 19.25], [6.34, 2.15, 19.35], [8.4, 2.21, 19.25], [8.48, 0.04, 19.36], [8.42, -2.08, 19.26], [2.19, 2.15, 19.35], [4.27, 2.18, 19.27], [4.27, 0.07, 19.15], [6.38, 0.07, 19.27], [6.35, -2.0, 19.35], [5.86, 5.15, 21.56], [5.78, -4.72, 21.58], [9.35, 1.66, 21.56], [2.71, -1.48, 21.5], [2.71, 1.81, 21.5], [9.28, -1.22, 21.51], [6.01, -1.49, 21.5], [6.02, 1.83, 21.51], [6.44, 2.15, 12.82], [6.43, 0.04, 12.92], [8.52, 0.03, 12.96], [8.52, -2.07, 13.13], [4.31, 4.19, 13.04], [4.32, 2.18, 12.96], [4.34, 0.18, 12.97], [4.32, -2.04, 13.03], [6.45, -2.09, 13.03], [6.44, -4.11, 12.85], [8.54, -4.1, 13.03], [2.24, 0.09, 12.93], [2.19, -2.08, 13.01], [8.54, 2.14, 12.87], [4.35, -4.13, 12.97], [10.64, 0.07, 13.08], [6.47, -6.15, 13.02], [6.43, 4.27, 12.97], [6.41, 0.08, 15.03], [6.4, -2.03, 15.09], [8.51, -2.03, 15.14], [2.21, 2.16, 15.07], [4.33, 2.17, 15.1], [4.31, 0.06, 15.04], [4.3, -2.04, 15.05], [4.3, -4.14, 15.1], [6.39, -4.13, 15.11], [0.11, 0.06, 15.11], [2.21, 0.07, 15.03], [2.2, -2.03, 15.08], [8.5, 2.15, 15.07], [8.5, 0.07, 15.07], [10.61, 0.07, 15.08], [10.61, -2.03, 15.1], [6.41, 4.25, 15.06], [6.41, 2.16, 15.03], [6.35, -2.02, 17.2], [6.38, -4.14, 17.19], [2.2, 2.13, 17.19], [2.17, 0.06, 17.21], [4.26, 0.05, 17.2], [4.28, -2.05, 17.21], [4.27, -4.16, 17.26], [10.59, 0.07, 17.23], [6.36, -6.24, 17.25], [6.38, 4.26, 17.19], [2.2, -2.02, 17.2], [8.48, 2.16, 17.18], [8.51, 0.07, 17.24], [8.48, -2.04, 17.22], [10.59, -2.0, 17.23], [4.28, 2.17, 17.21], [6.37, 2.15, 17.2], [6.39, 0.06, 17.18], [1.24, 0.19, 23.02], [7.51, -2.96, 22.97], [4.36, -2.94, 23.02], [4.36, 0.19, 22.94], [4.36, 3.32, 22.97], [10.65, 0.18, 23.16], [7.49, 0.19, 22.97], [7.5, 3.34, 22.99], [3.16, 2.15, 0.96], [9.43, -1.01, 0.96], [6.29, -0.98, 0.96], [6.28, 2.14, 0.96], [6.3, 5.28, 0.98], [6.3, -4.14, 0.98], [9.43, 2.16, 0.98], [3.15, -1.0, 0.96], [4.69, 3.72, 2.5], [10.99, 0.57, 2.55], [7.83, 0.57, 2.49], [7.84, 3.72, 2.51], [1.55, 0.57, 2.51], [7.84, -2.58, 2.49], [4.69, -2.57, 2.51], [4.69, 0.57, 2.49], [9.38, 2.15, 4.1], [3.08, -1.0, 4.11], [6.24, 5.29, 4.12], [6.24, -4.16, 4.08], [6.24, -1.0, 4.1], [6.23, 2.14, 4.11], [3.09, 2.14, 4.11], [9.39, -1.01, 4.1], [4.62, -2.57, 5.63], [4.63, 0.57, 5.68], [1.49, 0.56, 5.65], [7.79, -2.58, 5.6], [7.78, 0.57, 5.64], [7.79, 3.72, 5.67], [4.63, 3.71, 5.64], [10.93, 0.55, 5.64], [6.17, -0.96, 7.25], [6.19, 2.14, 7.23], [3.04, 2.13, 7.25], [9.34, -1.02, 7.2], [9.3, 2.15, 7.22], [3.03, -0.99, 7.28], [6.18, 5.26, 7.26], [6.17, -4.18, 7.14], [7.78, 0.58, 8.74], [7.87, 3.75, 8.83], [4.61, 3.76, 8.74], [10.85, 0.67, 8.7], [4.71, -2.71, 8.72], [4.43, 0.48, 8.89], [1.26, 0.63, 8.79], [7.57, -2.71, 8.57], [8.96, 2.12, 10.68], [2.3, -0.24, 10.87], [6.44, 4.6, 10.91], [6.1, -4.11, 10.52], [6.37, -0.34, 10.84], [6.01, 2.08, 10.09], [10.85, 0.02, 11.07], [4.16, -1.9, 11.0], [8.87, -1.71, 10.57]]}, "run_times": ["search for forms and paths on the learned potential PET-MAD, 22 runs (127 to 146 atoms): 2 to 2,864 s each on 8 vCPUs (AMD EPYC, Intel Xeon).", "search for forms and paths on the learned potential PET-MAD, 2 runs (145 to 147 atoms): 2,260 to 8,113 s each on 16 vCPUs (AMD EPYC, Intel Xeon).", "force constants on the learned potential PET-MAD, from which DFT's optimiser starts, 12 runs (145 to 146 atoms): 36 to 253 s each on 8 vCPUs (AMD EPYC, Intel Xeon).", "r²SCAN relaxations of forms, paths and saddles in the DFT code, 16 runs (145 to 146 atoms): 14 to 249 s each on one H100.", "r²SCAN single point, with a search for lower electronic states, in the DFT code, 11 runs (127 to 146 atoms): 35 to 66 s each on one H100.", "PBEsol stresses of the perfect crystal, for its lattice, in the DFT code (1 atoms): 5 s on 16 vCPUs (AMD EPYC).", "PBEsol single point, with a search for lower electronic states, in the DFT code, 7 runs (127 to 146 atoms): 26 to 31 s each on one H100.", "RPBE stresses of the perfect crystal, for its lattice, in the DFT code (1 atoms): 4 s on 16 vCPUs (AMD EPYC).", "RPBE single point, with a search for lower electronic states, in the DFT code, 7 runs (127 to 146 atoms): 20 to 29 s each on one H100.", "r²SCAN single point, with a search for lower electronic states, in the DFT code (146 atoms): 46 s on one H200.", "PBEsol single point, with a search for lower electronic states, in the DFT code (146 atoms): 37 s on one H200.", "RPBE single point, with a search for lower electronic states, in the DFT code (146 atoms): 33 s on one H200.", "r²SCAN relaxations of forms, paths and saddles in the DFT code, 5 runs (127 to 128 atoms): 475 to 1,182 s each on 8 vCPUs (AMD EPYC 9755).", "r²SCAN single point, with a search for lower electronic states, in the DFT code (128 atoms): 387 s on 16 vCPUs (AMD EPYC).", "PBEsol single point, with a search for lower electronic states, in the DFT code (128 atoms): 217 s on 16 vCPUs (AMD EPYC).", "RPBE single point, with a search for lower electronic states, in the DFT code (128 atoms): 160 s on 16 vCPUs (AMD EPYC)."]}